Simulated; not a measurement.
{"formula": "Bi2Sn4Se7", "space_group": "C2/m", "property": "Seebeck coefficient against doping and temperature", "of": {"carriers": "holes"}, "method": {"name": "Boltzmann equation at a constant relaxation time, on r²SCAN's bands with spin–orbit coupling and without rVV10", "program": "The DFT code and BoltzTraP2 26.3.1", "known_error": "In our tests on six undoped semimetals at 300 K, it had the wrong sign in four, and missed the measured coefficients by 9 to 177 μV/K. In later tests with the DFT code on ScAs and WSi₂, whose bands overlap by over 1 eV, it had the right signs, and missed their small coefficients by up to 7 μV/K. Our only test on a doped crystal whose bands overlap by over 0.1 eV in r²SCAN was Cu₃SbSe₄, which is really a semiconductor, and there it missed measured coefficients by up to 340 μV/K. Our checks add no k-points between the lines that a note describes, so a value can occasionally be off by several times what they show, above all where many bands cross near an edge, as in a supercell."}, "notes": ["Each mass is that of one parabolic band with as many holes and the same conductivity or Seebeck coefficient. Those are of the holes alone, and count the undoped crystal's own among them.", "The values without an axis are for grains of all orientations side by side. In so low a symmetry the axes are the conductivity's principal ones, which are found anew at each doping and temperature.", "While one sign of carrier conducts, the coefficient depends on how the relaxation time changes with energy, and not on its length. The second set of values has scattering in proportion to the density of states, which in doped crystals missed measurements by more, nearly always falling short, and sometimes had the wrong sign. Among undoped semimetals it had the measured sign in CoSi, NbP, NbAs, TaAs and ScAs, but on r²SCAN's bands not in Fe₂VAl.", "Doping only moves the Fermi level in the static crystal's bands, which is crude at 10²¹ per cm³. Phonon drag and polarons are left out, and whether the crystal can be so doped or so heated isn't calculated."], "caution": "Some of these results are doubtful; see the notes after them.", "structure": {"cell": {"a": 13.391, "b": 5.937, "c": 9.414, "beta": 98.72}, "sites": [["Bi", "4i", 0.2109, 0, 0.1452], ["Sn", "4i", 0.0744, 0, 0.7337], ["Sn", "4i", 0.3586, 0, 0.5577], ["Se", "2a", 0, 0, 0], ["Se", "4i", 0.1475, 0, 0.4314], ["Se", "4i", 0.2819, 0, 0.8661], ["Se", "4i", 0.4202, 0, 0.2858]], "relaxed_in": "r²SCAN+rVV10", "starting_structure": "a calculated one from the Materials Project"}, "values": {"net_doping_per_cm3": [1e+18, 1e+19, 1e+20, 1e+21], "seebeck_coefficient_microvolt_per_K": {"300 K": [-53, -43, 52, 19], "600 K": [-46, -43, -10, 49], "900 K": [-40, -38, -23, 61]}, "seebeck_coefficient_with_scattering_by_density_of_states_microvolt_per_K": {"300 K": [-29, -29, -25, 20], "600 K": [-34, -34, -28, 28], "900 K": [-36, -36, -31, 17]}, "seebeck_coefficient_by_axis_microvolt_per_K": {"best conducting": {"300 K": [-67, -57, 48, 22], "600 K": [-49, -46, -12, 49], "900 K": [-38, -36, -21, 57]}, "second": {"300 K": [-67, -56, 37, 27], "600 K": [-84, -82, -58, 64], "900 K": [-92, -91, -81, 90]}, "third": {"300 K": [36, 45, 83, -13], "600 K": [37, 40, 66, 26], "900 K": [43, 45, 60, 40]}}, "conductivity_over_relaxation_time_1e18_per_ohm_m_s": {"300 K": [12, 11, 12, 37], "600 K": [21, 21, 20, 37], "900 K": [29, 28, 28, 37]}, "conductivity_over_relaxation_time_by_axis_1e18_per_ohm_m_s": {"best conducting": {"300 K": [22, 21, 21, 76], "600 K": [40, 39, 37, 73], "900 K": [54, 54, 53, 72]}, "second": {"300 K": [8.2, 8.0, 8.4, 23], "600 K": [15, 15, 13, 23], "900 K": [20, 20, 18, 24]}, "third": {"300 K": [4.6, 4.7, 7.0, 13], "600 K": [8.1, 8.2, 9.0, 14], "900 K": [11, 11, 12, 16]}}, "undoped_seebeck_coefficient_microvolt_per_K": {"300 K": -54, "600 K": -47, "900 K": -40}, "undoped_seebeck_coefficient_with_scattering_by_density_of_states_microvolt_per_K": {"300 K": -29, "600 K": -34, "900 K": -36}, "undoped_seebeck_coefficient_by_axis_microvolt_per_K": {"best conducting": {"300 K": -68, "600 K": -50, "900 K": -38}, "second": {"300 K": -68, "600 K": -84, "900 K": -92}, "third": {"300 K": 35, "600 K": 37, "900 K": 43}}, "undoped_conductivity_over_relaxation_time_1e18_per_ohm_m_s": {"300 K": 12, "600 K": 21, "900 K": 29}, "undoped_conductivity_over_relaxation_time_by_axis_1e18_per_ohm_m_s": {"best conducting": {"300 K": 22, "600 K": 40, "900 K": 54}, "second": {"300 K": 8.3, "600 K": 15, "900 K": 20}, "third": {"300 K": 4.6, "600 K": 8.1, "900 K": 11}}, "undoped_carriers_of_each_sign_per_cm3": {"300 K": 3.8e+19, "600 K": 1.2e+20, "900 K": 2.2e+20}, "fermi_level_below_the_valence_band_top_eV": {"300 K": [0.08, 0.08, 0.12, 0.28], "600 K": [0.08, 0.08, 0.11, 0.28], "900 K": [0.08, 0.08, 0.1, 0.27]}, "conductivity_mass_in_electron_masses": {"300 K": [0.25, 0.25, 0.31, 0.76], "600 K": [0.42, 0.42, 0.45, 0.78], "900 K": [0.57, 0.58, 0.59, 0.82]}, "seebeck_mass_in_electron_masses": {"300 K": [0.81, 0.84, 1.1, 0.63], "600 K": [1.0, 1.0, 1.1, 0.94], "900 K": [1.1, 1.1, 1.1, 1.1]}, "highest_power_factor_over_relaxation_time_1e10_W_per_m_K2_s": {"300 K": 9.3, "600 K": 9.3, "900 K": 14}, "doping_at_that_power_factor_per_cm3": {"300 K": 3e+20, "600 K": 7e+20, "900 K": 1e+21}, "seebeck_coefficient_at_that_power_factor_microvolt_per_K": {"300 K": 70, "600 K": 55, "900 K": 61}, "overlap_of_these_bands_eV": 0.12}, "ground_state": {"method": "r²SCAN+rVV10", "program": "dft", "energy_above_hull_meV_per_atom": 58, "magnetic_order": "none"}, "notes_on_the_results": {"notes": ["The undoped crystal's own electrons and holes change the coefficient by 10 μV/K or more up to 10²⁰ per cm³ at 300 K, up to 10²⁰ at 600 K and up to 10²¹ at 900 K, and the second set's often at heavier doping and lower temperature too. Those values, of which some even have their sign reversed, hang on the overlap, and on giving electrons and holes the same relaxation time. r²SCAN can close a real gap. HSE06 gives these bands no gap.", "The bands have an overlap of 0.12 eV, against an overlap of 0.18 eV without spin–orbit coupling. A narrow gap or an overlap can change much with the method, and these results with it.", "Within 0.3 eV of their top, the valence bands have maxima at a point near k = (0.06, 0.5, −0.48) (2 valleys), at the zone-boundary point k = (0.5, 0.5, −0.5) (2 valleys, 0.01 eV lower), at a point near k = (0.36, 0.47, −0.17) (4 valleys, 0.07 eV lower), at a point near k = (0, 0.56, 0) (2 valleys, 0.08 eV lower) and further off at other points. Here k is in the reciprocal axes of the conventional cell. Valleys with a barrier of under 15 meV between them count as one. Where two bands cross, the interpolation can make the crossing look like a valley.", "The sums count the calculated bands' states within 1.2 eV of the band edges, with BoltzTraP2's limit on the Fermi function's argument (fd._FD_XMAX) set to 60. For the second set, our script finds the mean squared velocity at each energy in bins of 0.005 meV, on up to eight randomly shifted k-meshes.", "BoltzTraP2 interpolated the bands from 3,479 k-points that symmetry leaves distinct, and misses further points near the edges by about 1 meV. The crystal's lattice planes lie up to 9.3 Å apart, so each k-point near a band edge was put on a line of 16 across the zone, at right angles to those planes. As a check, the sums were repeated with lines of half as many, and with a Fourier series that is smoother from one line to the next, and on a coarser mesh of the interpolated bands, each time with other random shifts. That changes the given tables of Seebeck coefficients and conductivities by 2% or less, with a coefficient's size taken as at least 86 μV/K and at most 500.", "If the real crystal has a gap, even HSE06 may leave it too narrow or closed, since the structure was relaxed without one, which can move the bonds that set it.", "The undoped values hang on the overlap, and the coefficient above all on the assumption that electrons and holes have the same relaxation time.", "The highest power factor is sought among the dopings of 10¹⁷ to 10²¹ per cm³ that give the coefficient the carriers' own sign, and leave the Fermi level within 0.5 eV of the overlap. At 900 K it is still rising at one of those limits. At 300, 600 and 900 K its coefficient is under 100 μV/K in size, so the carriers' own conduction of heat would leave a poor thermoelectric.", "The remaining notes are on the crystal's structure and ground state.", "The ground state's bands, in r²SCAN+rVV10, touch or overlap only slightly, and that functional can close a real gap."]}, "run_times": {"this_property": ["r²SCAN single point, 3 runs (13 atoms): from 8 s (30 k-points) to 33 s (240 k-points) on 4 vCPUs, summing to 59 s.", "r²SCAN single point with band energies, 2 runs (13 atoms, 120 k-points): 26 s (bands at 37 k-points) and 2.5 min (bands at 164 k-points) on 4 vCPUs.", "r²SCAN+SOC single point with band energies, 6 runs (13 atoms, 162 k-points): from 57 s (bands at 134 k-points) to 2.9 min (bands at 137 k-points) on 16 vCPUs, summing to 9.7 min.", "r²SCAN+SOC single point with band energies, 14 runs (13 atoms, 162 k-points): from 2.1 min (bands at 199 k-points) to 9.6 min (bands at 198 k-points) on 16 vCPUs (Intel Xeon), summing to 82 min.", "BoltzTraP2, band interpolation and Boltzmann transport, 2 runs (13 atoms, 9 bands, 3,479 irreducible k-points): 2.7 to 3.4 min each on 16 vCPUs.", "BoltzTraP2, band interpolation and Boltzmann transport, 2 runs (13 atoms, 9 bands): 1.9 min (3,479 irreducible k-points) and 2.5 min (2,599 irreducible k-points) on 4 vCPUs (AMD EPYC).", "BoltzTraP2, band interpolation and search for valleys (13 atoms, 9 bands, 712 irreducible k-points): 10 s on 4 vCPUs (AMD EPYC).", "Together these used 27 vCPU-hours."]}}